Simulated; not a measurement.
{"formula": "Hf4GaC2Te", "space_group": "P-6m2", "property": "electric field gradients and quadrupole couplings", "method": {"name": "r²SCAN", "program": "dft", "known_error": "In our tests on 74 crystals, 83 quadrupole couplings of various elements lay typically 10% from the measured ones, and within 25% four times in five, though small ones can be far off."}, "notes": ["The gradients are for atoms at rest. Vzz is the tensor's principal value of largest size. A coupling is the size of eQVzz/h, for the isotope's tabulated quadrupole moment Q (Stone, IAEA, INDC(NDS)-0833, 2021). A site's number counts its element's sites in the structure's order.", "Spin–orbit coupling is left out, which can move the gradients at and beside Hf and Te. In our tests it moved some heavy elements' by next to nothing, and Bi's in Bi₂Se₃ by over half."], "caution": "Some of these results are doubtful; see the notes after them.", "structure": {"cell": {"a": 3.394, "c": 13.525}, "sites": [["Hf", "2g", 0, 0, 0.3406], ["Hf", "2h", "1/3", "2/3", 0.1624], ["Ga", "1a", 0, 0, 0], ["C", "2i", "2/3", "1/3", 0.2516], ["Te", "1d", "1/3", "2/3", 0.5]], "relaxed_in": "r²SCAN", "starting_structure": "a calculated one from the Open Quantum Materials Database"}, "values": {"sites": {"Hf1": {"Vzz_1e21_V_per_m2": 8.52, "asymmetry": 0.0, "isotope": "177Hf", "quadrupole_coupling_size_MHz": 694, "highest_NQR_line_MHz": 149}, "Hf2": {"Vzz_1e21_V_per_m2": 6.14, "asymmetry": 0.0, "isotope": "177Hf", "quadrupole_coupling_size_MHz": 500, "highest_NQR_line_MHz": 107}, "Ga": {"Vzz_1e21_V_per_m2": -17.5, "asymmetry": 0.0, "Vzz_axis": "along c", "isotope": "69Ga", "quadrupole_coupling_size_MHz": 72.5, "highest_NQR_line_MHz": 36.3}, "C": {"Vzz_1e21_V_per_m2": 0.16, "asymmetry": 0.0}, "Te": {"Vzz_1e21_V_per_m2": 16.1, "asymmetry": 0.0}}}, "ground_state": {"method": "r²SCAN", "program": "dft", "energy_above_hull_meV_per_atom": 67, "magnetic_order": "none"}, "notes_on_the_results": {"notes": ["By Löwdin's projections, Ga's p orbital along the axis of Vzz holds 1.08 electrons, and the two across it 0.63 each on average. These counts move charge from anions to cations, so they compare only between sites with like neighbours, and to about 0.03 electron. In our tests such counts followed large changes of a gradient, but not always those of about 10%.", "At Hf1, Hf2, C and Te, a coarser mesh of k-points may change the gradient by up to a quarter, or by 0.04 × 10²¹ V/m² where it is small."]}, "run_times": {"this_property": ["r²SCAN single point with electric field gradients (8 atoms, 3,456 k-points): 28 s on 16 vCPUs (AMD EPYC).", "r²SCAN single point with electric field gradients (8 atoms, 1,805 k-points): 57 s on 4 vCPUs (AMD EPYC).", "r²SCAN single point (8 atoms, 900 k-points): 50 s on 4 vCPUs (AMD EPYC).", "Together these used 15 vCPU-minutes."]}}